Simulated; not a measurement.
{"material": "amorphous Mo₇₉Ge₂₁", "nominal_atomic_percent": {"Ge": 21, "Mo": 79}, "how_its_cells_were_made": "The learned potential PET-MAD-S 1.6 cooled 6 melts of about 100 atoms (starting temperature 2000 to 2300 K) at 16 to 18 K/ps, with its pressure corrected to DFT's, to 45% of their starting temperature, and then to 300 K in a few ps. VASP, in r²SCAN at one k-point, without spin, then relaxed each glass's atoms and volume at 0 K. So fast a quench leaves more disorder than a real glass has, and the composition may really crystallise or unmix.", "cell": "Number 1 of 6. One cell's values scatter about the glass's.", "atoms_in_the_cell": {"Ge": 21, "Mo": 79}, "structure": {"method": "A learned potential's quench, relaxed in r²SCAN by VASP.", "cubic_cell_side_angstrom": 11.653, "positions_angstrom": {"Ge": [[8.67, 6.01, 6.07], [2.74, 0.79, 4.57], [5.95, 4.47, 0.69], [2.87, 8.05, 6.57], [10.48, 10.65, 10.64], [6.67, 0.92, 11.56], [3.05, 6.06, 3.03], [6.25, 8.07, 11.45], [10.92, 7.73, 6.29], [5.32, 9.57, 5.71], [4.03, 1.76, 8.41], [2.5, 2.06, 0.76], [10.2, 10.3, 4.04], [10.66, 2.36, 10.48], [1.32, 2.96, 5.5], [11.33, 4.75, 8.76], [0.13, 8.29, 2.64], [2.65, 10.08, 0.16], [10.52, 5.46, 3.27], [6.48, 2.58, 4.85], [11.34, 11.55, 8.0]], "Mo": [[10.12, 0.87, 2.79], [1.7, 10.83, 9.51], [2.05, 0.75, 7.05], [1.45, 1.77, 9.73], [2.03, 3.79, 7.89], [3.85, 0.46, 10.75], [9.48, 6.7, 8.52], [10.05, 7.03, 1.19], [2.24, 8.32, 9.21], [8.71, 9.97, 8.74], [3.24, 7.42, 0.23], [10.1, 5.05, 11.12], [8.88, 3.63, 8.94], [0.93, 10.74, 2.93], [3.64, 3.33, 10.45], [3.27, 11.64, 2.17], [11.3, 8.95, 8.77], [5.93, 11.55, 9.22], [5.29, 6.87, 1.87], [5.04, 6.01, 10.31], [8.29, 0.97, 9.54], [1.09, 4.36, 3.29], [7.78, 10.25, 11.23], [1.11, 6.52, 7.58], [5.38, 0.4, 3.7], [3.37, 4.64, 0.97], [8.24, 3.18, 11.58], [8.29, 4.38, 4.05], [8.59, 3.47, 6.42], [8.12, 5.43, 1.85], [7.66, 8.48, 1.81], [4.06, 2.91, 5.86], [4.47, 9.2, 10.0], [6.01, 5.11, 5.87], [4.54, 4.41, 8.07], [9.7, 10.0, 6.41], [0.91, 3.95, 11.43], [5.24, 10.47, 0.83], [6.19, 3.11, 9.93], [7.45, 11.36, 2.24], [0.35, 0.57, 0.48], [1.35, 7.32, 4.62], [9.3, 0.81, 0.45], [7.09, 10.89, 7.05], [7.65, 5.85, 10.78], [5.38, 4.54, 3.36], [2.47, 5.7, 9.99], [6.96, 6.91, 3.98], [10.34, 3.37, 1.66], [6.6, 2.28, 7.53], [8.33, 0.67, 4.75], [4.96, 0.49, 6.29], [9.21, 1.01, 7.08], [3.72, 10.34, 7.79], [0.04, 0.38, 5.34], [6.77, 8.32, 8.94], [3.32, 2.99, 3.28], [0.91, 1.77, 2.88], [7.15, 7.94, 6.51], [2.76, 8.65, 2.47], [4.72, 6.98, 7.81], [2.85, 5.22, 5.55], [9.34, 8.17, 10.71], [2.97, 9.95, 4.77], [5.08, 2.09, 1.42], [7.61, 9.73, 4.39], [0.19, 6.81, 10.39], [7.55, 2.48, 2.36], [0.99, 9.69, 6.65], [9.9, 9.86, 1.53], [7.05, 5.41, 8.25], [9.52, 7.74, 4.05], [11.2, 5.06, 5.8], [0.43, 8.95, 0.12], [5.27, 9.38, 3.1], [4.5, 7.25, 4.78], [0.95, 6.11, 1.24], [11.31, 2.47, 7.55], [10.53, 2.75, 4.55]]}}, "density": {"method": "The volume that VASP's r²SCAN gave after the learned potential's quench.", "known_error": "Against 31 measured amorphous metals it was 3% high on average, and its root-mean-square error in a change was 9%.", "g_per_cm3": 9.55}, "resistivity": {"method": "Calculated by the Kubo–Greenwood formula, in r²SCAN without spin, by our plane-wave PAW DFT code, at 500 eV on a shifted 3×3×3 mesh. The formula's delta function is broadened to a half-width of 0.1 eV at 1/e of its height. The conductivity is averaged over the axes. The structure is VASP's relaxed one, with no thermal motion, so the temperature enters only by the Fermi function. Spin–orbit coupling, localisation beyond the cell, and a real sample's impurities, voids and surfaces are left out.", "known_error": "It narrowly missed our bar on 93 measured amorphous metals with under 40% of Mn, Fe and Co. It was about 10% low on average, and the root-mean-square error of the logarithm was 26% (32% among films), against 53% for one constant. By a split made afterwards, the 71 that are based on transition metals give 21% against 28%, with 83% of clearly different pairs in the right order, where our bar is 85%. All ten that measure over 300 µΩ cm came out at 0.4 to 0.7 of that. Only one of the 93 held nitrogen, and none was a boride or phosphide of an early transition metal.", "at_300_k_microohm_cm": 146.0, "at_other_broadenings_microohm_cm": {"0.05 eV": 145.0, "0.2 eV": 143.0, "0.4 eV": 135.0}, "notes_on_the_results": {"cautions": ["Among the checked alloys that were calculated at 100 to 200 µΩ cm, one constant did as well as this method (22%), so a small difference from another such alloy may not be real."]}}, "density_of_states": {"method": "Our sums over the same levels, in r²SCAN without spin, by our plane-wave PAW DFT code, each broadened by exp(−x²/s²) with s = 0.15 eV, and counting both spins.", "known_error": "It wasn't checked against measurements. A measured Sommerfeld coefficient is larger than the bare one, by the electrons' coupling to vibrations and spins.", "at_the_fermi_level_per_ev_and_atom": 0.68}, "run_times": ["r²SCAN ground state and Kubo–Greenwood sums in our DFT code (100 atoms): 348 s on 16 vCPUs (AMD EPYC)."]}